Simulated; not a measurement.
{"formula": "Ga2TeSe2", "space_group": "I4_1md", "property": "point defect", "of": {"defect": "Te vacancy"}, "method": {"name": "HSE06 supercell at one k-point, with the atoms held where r²SCAN+rVV10 left them after a search in PBEsol, and corrected for its size", "program": "VASP 6.6.1, with our DFT code for the band gap and the permittivities, and pydefect 0.10.1 for the correction", "known_error": "Seven anion vacancies' levels were 0.5 eV from measured ones on average."}, "notes": ["Charges from +2 to −2 were calculated, in a supercell of 50 atoms whose images lie 10.7 Å apart. There, at one mean-value k-point, away from Γ, VASP relaxed 14 defect structures with PBEsol, and then, with r²SCAN+rVV10, the best at each charge that the defect held. A relaxation stops, often at its first step in the second functional, once it is predicted to gain under 4 meV more in the first or 8 meV in the second, and that gain is counted. One that runs out of steps may have up to 50 meV left. The size correction (after Kumagai and Oba) uses a static permittivity of 7.8 to 9.5 by axis.", "Only the nearest neighbours are listed, so longer bonds may be left out.", "The remaining notes are on the crystal's structure and ground state.", "The gap in r²SCAN+rVV10 is typically 20 to 30% too narrow, by our tests.", "With spin–orbit coupling a gap in r²SCAN+rVV10 is usually too narrow, so it needn't be nearer the real one than the gap without."], "caution": "Some of these results are doubtful; see the notes after them.", "values": {"host_band_gap_eV": 2.52, "stable_charges": [2, 0, -1, -2], "further_charges_may_be_stable": true, "transition_levels": [{"charges": "+2/0", "above_valence_band_eV": 0.28, "below_conduction_band_eV": 2.24}, {"charges": "0/-1", "above_valence_band_eV": 1.64, "below_conduction_band_eV": 0.89}, {"charges": "-1/-2", "above_valence_band_eV": 1.81, "below_conduction_band_eV": 0.72}]}, "structure": {"cell": {"a": 7.279, "c": 10.672}, "sites": [["Ga", "8b", 0, 0.2252, 0], ["Te", "4a", 0, 0, 0.5994], ["Se", "8b", 0, 0.2497, 0.2256]], "relaxed_in": "r²SCAN+rVV10", "starting_structure": "a calculated one from the Materials Project"}, "ground_state": {"method": "r²SCAN+rVV10", "program": "our DFT code", "energy_above_hull_meV_per_atom": 0, "magnetic_order": "none"}, "notes_on_the_results": {"notes": ["VASP then ran HSE06 on five of the defect's structures and on the perfect cell, with the atoms held. Those are the states that were stable in r²SCAN or might become so, and the hybrid hasn't tested any other charge. The valence-band top is the perfect cell's highest level, moved by r²SCAN's step from its k-point to the true top, and the gap of 2.5 eV is HSE06's by our DFT code. These values leave out spin–orbit coupling, which narrows the ground state's gap by 0.17 eV.", "As the Fermi level rises through the gap, the defect's charge goes from +2 to 0, then −1, then −2. (+2/0) lies 0.28 eV above the valence-band top and 2.24 eV below the conduction-band bottom. It takes more than one electron at once (negative U), and there the charge +1 lies 0.24 eV higher. (0/−1) lies 1.64 eV above the valence-band top and 0.89 eV below the conduction-band bottom. (−1/−2) lies 1.81 eV above the valence-band top and 0.72 eV below the conduction-band bottom.", "Counting from the valence-band top, the study from r²SCAN+rVV10's energies, in the same gap, has (+2/0) at 0.12 eV; (0/−1) at 1.45 eV; (−1/−2) at 1.78 eV.", "At a charge of +2, one Ga atom nearby moves 1.1 Å away from the site, and then has 3 Se at 2.31 to 2.36 Å, while one other Ga atom moves 1.1 Å away from the site. At a charge of 0, its 2 nearest Ga (at first 2.57 Å away) move about 0.4 Å inwards. At a charge of −1, with one unpaired electron and 54% of the atoms' spin on two Ga, its 2 nearest Ga (at first 2.57 Å away) move about 0.45 Å inwards. At a charge of −2, its 2 nearest Ga (at first 2.57 Å away) move about 0.55 Å inwards.", "That near the valence-band top, and at so high a charge, (+2/0) may not lie in the gap at all, given the error of the correction for the cell's size.", "The study in r²SCAN has these doubts, which the hybrid hasn't tested. With the Fermi level at the conduction-band bottom, Se on Te's site and a distant vacancy of Se together cost 0.6 eV less, so there this vacancy may turn into such a pair.", "The charge −1 is stable by only 0.09 eV, which is within this method's error, so it may not be stable at all. HSE06 often makes so wide a gap too narrow, by a few tenths of an eV or, in the widest, by over 2 eV, so levels may lie further from one edge or both than is given, and one just inside the true gap may be missed."]}, "run_times": {"this_property": ["Our DFT code, r²SCAN single point, 2 runs (10 atoms): 11 s (75 k-points) and 16 s (5×5×5 k-mesh) on 4 vCPUs (Intel Xeon 6975P-C).", "Our DFT code, r²SCAN single point with band energies, 3 runs (10 atoms, 75 k-points): from 13 s (bands at 4 k-points) to 23 s (bands at 43 k-points) on 4 vCPUs, summing to 56 s.", "Our DFT code, HSE06 single point with band energies (10 atoms, 75 k-points, bands at 1 k-point): 83 s on 16 vCPUs (AMD EPYC).", "Our DFT code, r²SCAN DFPT Γ-point phonons, permittivity and Born charges with their ground state (10 atoms, 75 k-points, further k-points of its own for the field's response): 49 s on 16 vCPUs (AMD EPYC).", "pydefect, finite-size charge corrections, 18 runs: 2 to 3 s each on 4 vCPUs, summing to 41 s.", "Its runs, timed or not, include those on the perfect crystal, and the semilocal search for the defect's structures."]}}